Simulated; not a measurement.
{"fragment": "Al(N(CH3)2)3", "formula": "AlC6H18N3", "covered_by": "Cl*, 15 in the cell, or 8.2 a nm²", "face": "θ-CuAl₂(001)", "about": "Part of a network of reactions for the thermal atomic layer deposition of CuAl2 on itself. The slab was cut from the crystal at rev-vdW-DF2's lattice (a = 6.044, c = 4.870 Å), and is 7.1 Å thick, with its lowest 55% of atoms held and Al outermost. In rev-vdW-DF2 it had the lowest surface energy of 29 endings of 9 low-index faces that aren't polar, each in its smallest cell, at chemical potentials midway between those of the film's equilibria with its two neighbouring solids. In rev-vdW-DF2's tests of this slab with Cl, CO and an adatom, a finer k-mesh than the energies' moved an energy of adsorption by up to 0.07 eV (5.8%), a wider cell (where the site was the same) by 0.02 eV (1.8%), and more held layers by 0.10 eV (8.0%), where the percentages are of those energies' mean size. The film is taken to be this form of the crystal, though it may grow in another, or be amorphous.", "method": "Plane-wave PAW DFT in our DFT code. rev-vdW-DF2 made the structures and vibrations, from starts that learned potentials proposed, and r²SCAN+rVV10, optB88-vdW and RPBE are single points on those structures. optB88-vdW is close kin to rev-vdW-DF2, so their agreement shows little. RPBE has no dispersion, so it binds large fragments too weakly, to the slab and to each other. A star marks what is adsorbed. Energies are electronic, with no zero-point energy unless they say so. PET-MAD ran with D3 dispersion. The slab is Al80Cu30, with its lowest 60 atoms held, in a cell of 1.83 nm² by 27.5 Å, with a dipole correction. Its k-mesh is 2×2 shifted for structures and 3×3 for energies, which are extrapolated from a Gaussian smearing of 0.2 eV. Each energy had a search for lower electronic states. rev-vdW-DF2's also tested for a magnet, and the other methods have spin only where it found one. In a bond or a structure the slab's atoms are marked (s) and the layer's (l), and z is from the slab's highest atom under the layer alone. Atoms count as bonded within 1.22 times the sum of their covalent radii plus 0.1 Å, and hollows of different stacking aren't told apart. Wavenumbers are with the slab held still, so by the reduced mass the stretch of a bond to one of its atoms is too low, by up to about half where that atom is much the lighter. The layer is held still too, so the stretch of a heavy atom's bond to one of its light atoms can be several times too low. The layer's copies are spectators, and whatever the equation names is added to them. Every structure has that same count, which stay whole on the slab but are arranged anew, and its energy is taken against the layer alone, as its own search arranged it, which needn't be the lowest way. What is added can squeeze the spectators into the rest of a small cell, which can cost more than on a wide face at this coverage. Only a metal atom that is added, bare or in a complex, may bond to spectators, and not if one of its ligands is their like. Any other bond to one counts as another species, and so as another step. Whether such a layer would form, or last at a process's temperature, isn't tested here.", "the_layer_alone_in_rev-vdW-DF2": {"copies_by_their_bonds": {"Cl to 2 Al": 11, "Cl to 1 Al": 4}, "it_rebuilds_the_face": "It moves atoms of the slab by up to about 1.0 Å."}, "known_errors": ["Against 9 binding energies of H, O and small molecules on Ru, Rh and Ir, derived from measurements, the mean absolute error was 0.33 eV (29% of the mean size) in rev-vdW-DF2, 0.49 (43%) in r²SCAN+rVV10, 0.33 (29%) in optB88-vdW and 0.29 (25%) in RPBE. In rev-vdW-DF2, all of them were too strong. RPBE's error is mostly that of NH₃ and two alkanes, which it binds too weakly or not at all. In rev-vdW-DF2, 7 differences between them of over 0.2 eV (0.61 on average) were 25% off, and 100% had the right sign. So rev-vdW-DF2 missed our pass mark (0.2 eV and 25%, with differences under 50% off and 85% right in sign). Trends between faces are barely tested. No measured case had a halogen, a precursor or a large ligand, or was on Mo or a compound.", "In all 26 whole reactions that were checked against tabulated enthalpies (of metal halides, carbonyls and RuO₄), all four methods put the way from the gaseous precursor to the film too far uphill, by a mean 1.6 to 1.9 eV a molecule (47% to 57% of the mean size). Their spread doesn't show this error, and how it's shared among the steps is unknown.", "That check is of clean faces. Among spectators only two values were checked, water's binding among O on Ru and CO's barrier to burning among O on Rh (with 0.44 of a layer, against the measured 0.5), and the mean absolute error was 0.18 eV (20% of the mean size) in rev-vdW-DF2, 0.33 (37%) in r²SCAN+rVV10, 0.18 (21%) in optB88-vdW and 0.27 (30%) in RPBE. These are too few for a pass.", "A lower arrangement may exist. A fragment that is no step's reactant has seldom had such a start.", "Of 161 random states and tops on covered faces, a search twice as long from another seed found one lower by over 0.1 eV for 29 (18%), by 1.12 eV at most, and only a higher one for 25. It found one for 1 of the 2 that had none.", "In 14 random cases with no spin in the narrower cells, VASP's r²SCAN+rVV10 gave the saddles' heights over their two ends within 0.008 eV of this program's on average (1.0% of their mean size), and 0.04 eV at worst."], "search": "The learned potential PET-MAD relaxed 112 starts, and then 144 changes to the lowest. The starts brought the free molecule down onto the layer or into a hole in it, or took its poses from the clean face, so a lower form may lie behind a barrier. Some were set aside, as one of the slab's atoms left its site (19 starts). Another learned potential relaxed the lowest again. DFT relaxed 4 of the proposed structures.", "reaction": "Al(N(CH3)2)3(g) → Al(N(CH3)2)3*", "its_energy_eV": {"covered": {"rev-vdW-DF2": -0.73, "r²SCAN+rVV10": -0.71, "optB88-vdW": -0.96, "RPBE": 0.35, "range": "1.31 eV, 191% of their mean size (0.25 eV without RPBE)", "signs": "differ, but only by RPBE's"}, "clean": {"rev-vdW-DF2": -2.69, "r²SCAN+rVV10": -2.92, "optB88-vdW": -2.8, "RPBE": -1.07}}, "rise_from_the_clean_face_eV": {"rev-vdW-DF2": 1.96, "r²SCAN+rVV10": 2.21, "optB88-vdW": 1.84, "RPBE": 1.42, "range": "0.79 eV, 43% of their mean size (0.37 eV without RPBE)", "signs": "agree"}, "entrance": {"about": "A rough estimate of what it costs to get through the layer. PET-MAD pressed the molecule through the layer onto the slab and lifted it off in several ways, and DFT relaxed only the highest point of the lowest one or two, with the height of its centre held and springs that keep its bonds from stretching far, which can raise it. A point whose layer then moved by over 0.8 Å is passed over, so the easiest way in may be lower. It lay 2.0 Å from the slab. That is no saddle, it includes any rearranging of the layer, and the factor has no entropy. In rev-vdW-DF2 it takes 2.3 eV/Å to hold it there, so it's on a steep slope, and the top lies elsewhere.", "above_the_free_molecule_eV": {"rev-vdW-DF2": 1.07, "r²SCAN+rVV10": 1.01, "optB88-vdW": 0.95, "RPBE": 4.09, "range": "3.14 eV, 176% of their mean size (0.12 eV without RPBE)", "signs": "agree"}, "°C": [200, 300, 400], "log10_Boltzmann_factor": {"rev-vdW-DF2": [-11.4, -9.4, -8.0], "r²SCAN+rVV10": [-10.8, -8.9, -7.6], "optB88-vdW": [-10.1, -8.4, -7.1], "RPBE": [-43.5, -35.9, -30.6], "range": [33.4, 27.5, 23.5], "range_without_RPBE": [1.3, 1.0, 0.9]}}, "in_rev-vdW-DF2": {"bonded": "it lies clear of the slab; Al to a spectator's Cl", "bonded_on_the_clean_face": "Al to 3 Al; N to 1 Al (×2)", "bonds_to_the_slab_Å": "none, and the nearest contact is 4.23 Å", "own_bonds_Å": {"Al1–N6": 1.81, "C2–N6": 1.45, "N6–C7": 1.45, "Al1–N15": 1.82, "C11–N15": 1.45, "N15–C16": 1.45, "Al1–N24": 1.81, "C20–N24": 1.45, "N24–C25": 1.45}, "bader_charge_e": "not given, as its basins were doubtful", "work_function_eV": {"the_layer_alone": 5.35, "with_it": 4.81}, "wavenumbers_cm-1": "27 31 43 57 67 76 83 91 101 103 122 149 167 185 193 220 222 229 250 258 262 285 290 313 326 386 393 524 620 636 960 962 978 1047 1049 1050 1065 1067 1069 1103 1105 1112 1155 1162 1163 1231 1235 1245 1389 1392 1394 1410 1412 1413 1414 1415 1419 1423 1427 1436 1441 1442 1443 1461 1462 1464 2838 2842 2849 2850 2857 2858 2870 2876 2880 2883 2887 2896 2990 2999 3004 3006 3017 3023", "to_the_nearest_spectators_Å": ["Al1–Cl(l) 2.50", "H14–Cl(l) 2.72", "H10–Cl(l) 2.80"], "structure_Å": "Al1 0.00 0.00 4.52; C2 -2.41 -1.53 4.63; H3 -2.80 -0.51 4.77; H4 -2.92 -1.98 3.75; H5 -2.72 -2.13 5.51; N6 -0.97 -1.53 4.47; C7 -0.44 -2.87 4.32; H8 -0.54 -3.45 5.26; H9 0.62 -2.85 4.04; H10 -0.98 -3.43 3.54; C11 -1.84 2.28 4.47; H12 -1.46 3.28 4.14; H13 -2.70 2.47 5.14; H14 -2.21 1.76 3.58; N15 -0.80 1.52 5.13; C16 -0.30 2.19 6.31; H17 -1.11 2.39 7.03; H18 0.16 3.17 6.06; H19 0.47 1.58 6.81; C20 2.63 1.02 4.82; H21 2.12 1.85 4.31; H22 3.01 1.39 5.79; H23 3.52 0.75 4.21; N24 1.75 -0.12 4.99; C25 2.41 -1.23 5.64; H26 2.87 -0.91 6.60; H27 1.71 -2.04 5.85; H28 3.24 -1.63 5.02; Cl(l) 0.19 0.82 2.17; Cl(l) -3.71 0.61 1.62; Cl(l) -0.96 -1.94 1.17"}, "notes": ["Al(N(CH3)2)3* is bound differently on the clean face (Al to 3 Al; N to 1 Al (×2)), so the two faces' values are of unlike states."], "notes_on_the_results": {"doubts": ["Al(N(CH3)2)3*, with the layer, moves an atom of the slab by about 1.0 Å, so it doesn't simply lie on the face as that was cut."]}, "run_times": ["a search for a fragment's layers with the learned potential PET-MAD (135 atoms): 3,473 s on 16 vCPUs (AMD EPYC).", "anneals by molecular dynamics, and relaxations with a learned potential, and not DFT (125 atoms): 30 s on one shared H100.", "relaxations with a learned potential, and not DFT, 2 runs (125 to 153 atoms): 3 to 4 s each on one shared H100.", "rev-vdW-DF2 relaxation of a slab in our DFT code, 8 runs (125 to 153 atoms): 96 to 665 s each on 16 vCPUs (AMD EPYC, Intel Xeon).", "rev-vdW-DF2 single point on a slab in our DFT code, with a search for lower electronic states, 5 runs (125 to 153 atoms): 125 to 1,172 s each on 16 vCPUs (AMD EPYC, Intel Xeon).", "a search for a fragment's poses with the learned potential PET-MAD (138 atoms): 2,027 s on 16 vCPUs (AMD EPYC).", "a search for a fragment's poses among spectators with the learned potential PET-MAD (153 atoms): 3,783 s on 16 vCPUs (AMD EPYC).", "r²SCAN+rVV10 single point on a slab in our DFT code, with a search for lower electronic states, 2 runs (125 to 153 atoms): 389 to 395 s each on 16 vCPUs (Intel Xeon).", "optB88-vdW single point on a slab in our DFT code, with a search for lower electronic states, 2 runs (125 to 153 atoms): 79 to 143 s each on 16 vCPUs (AMD EPYC).", "RPBE single point on a slab in our DFT code, with a search for lower electronic states, 2 runs (125 to 153 atoms): 72 to 78 s each on 16 vCPUs (AMD EPYC, Intel Xeon).", "rev-vdW-DF2 force constants of an adsorbate by finite differences in our DFT code, 5 runs (153 atoms): 879 to 1,315 s each on 16 vCPUs (AMD EPYC, Intel Xeon).", "rev-vdW-DF2 relaxation with a molecule's height held in our DFT code, with the learned potential PET-MAD choosing the steps (153 atoms): 255 s on 16 vCPUs (AMD EPYC).", "r²SCAN+rVV10 single point on a slab in our DFT code, with a search for lower electronic states (153 atoms): 478 s on 32 vCPUs (Intel Xeon).", "optB88-vdW single point on a slab in our DFT code, with a search for lower electronic states (153 atoms): 154 s on 32 vCPUs (AMD EPYC).", "RPBE single point on a slab in our DFT code, with a search for lower electronic states (153 atoms): 351 s on 32 vCPUs (AMD EPYC)."]}